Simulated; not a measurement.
{"formula": "Sc3AuC", "space_group": "Imma", "property": "electric field gradients and quadrupole couplings", "method": {"name": "r²SCAN", "program": "dft", "known_error": "These runs use's own PAW data, which differ from the ground state's."}, "notes": ["The gradients are for atoms at rest. Vzz is the tensor's principal value of largest size. A coupling is the size of eQVzz/h, for the isotope's tabulated quadrupole moment Q (Stone, IAEA, INDC(NDS)-0833, 2021). A site's number counts its element's sites in the structure's order.", "Spin–orbit coupling is left out, which can move the gradients at and beside Au. In our tests it moved some heavy elements' by next to nothing, and Bi's in Bi₂Se₃ by over half."], "caution": "Some of these results are doubtful; see the notes after them.", "structure": {"cell": {"a": 6.39, "b": 8.822, "c": 6.344}, "sites": [["Sc", "4e", 0, 0.25, 0.0771], ["Sc", "8g", 0.25, 0.5409, 0.25], ["Au", "4e", 0, 0.25, 0.5105], ["C", "4a", 0, 0, 0]], "relaxed_in": "r²SCAN", "starting_structure": "a calculated one from the Open Quantum Materials Database"}, "values": {"sites": {"Sc1": {"Vzz_1e21_V_per_m2": -9.18, "asymmetry": 0.04, "isotope": "45Sc", "quadrupole_coupling_size_MHz": 48.8, "highest_NQR_line_MHz": 10.5}, "Sc2": {"Vzz_1e21_V_per_m2": -9.51, "asymmetry": 0.08, "isotope": "45Sc", "quadrupole_coupling_size_MHz": 50.6, "highest_NQR_line_MHz": 10.8}, "Au": {"Vzz_1e21_V_per_m2": -17.3, "asymmetry": 0.58, "Vzz_axis": "along a", "isotope": "197Au", "quadrupole_coupling_size_MHz": 229, "highest_NQR_line_MHz": 121}, "C": {"Vzz_1e21_V_per_m2": -0.2, "asymmetry": 0.35}}}, "ground_state": {"method": "r²SCAN", "program": "dft", "energy_above_hull_meV_per_atom": 0, "magnetic_order": "none"}, "notes_on_the_results": {"notes": ["By Löwdin's projections in the DFT code, Au's d orbitals hold 9.56 electrons, and dxy + dx²−y² − (dxz + dyz)/2 − dz² is 0.00, with z along the axis of Vzz. These counts move charge from anions to cations, so they compare only between sites with like neighbours, and to about 0.03 electron. A positive imbalance makes Vzz more positive, but uneven p orbitals, which aren't counted, often outweigh it.", "The gradient at Au is less sure than the known error says. Those of linear gold(I) were 11 to 38% too small, and those of square-planar gold(III) up to 1.9 mm/s off, most of all where the measured one is near zero.", "At Sc1, Sc2 and C, a coarser mesh of k-points may change the gradient by up to a quarter, or by 0.04 × 10²¹ V/m² where it is small.", "The remaining notes are on the crystal's structure and ground state.", "The crystal's relaxation began in space group Pnma with 20 atoms in the primitive cell, and ended within 0.03 Å of the higher symmetry of space group Imma."]}, "run_times": {"this_property": ["r²SCAN single point with electric field gradients (10 atoms, 13×13×13 k-mesh): 2.9 min on 4 vCPUs (Intel Xeon).", "r²SCAN single point with electric field gradients on a coarser k-mesh as a check (10 atoms, 10×10×10 k-mesh): 83 s on 4 vCPUs (Intel Xeon).", "r²SCAN single point (10 atoms, 8×8×8 k-mesh): 30 s on 4 vCPUs (Intel Xeon).", "Together these used 19 vCPU-minutes."]}}